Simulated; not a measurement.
{"formula": "Ce3Sn", "space_group": "Pm-3m", "property": "relaxed structure and formation energy", "method": {"name": "r²SCAN", "program": "dft", "known_error": "On alloys and other crystals with few anions or none in our tests, it missed measured formation enthalpies by 0.05 eV per atom and volumes by 1.5% on average."}, "notes": ["The values with spin–orbit coupling rest on a further run, with no atom moved and the spins started along c. All the others leave it out.", "The hull is built from a list of measured and predicted phases of these elements, in the same method. Most of those were relaxed by a learned potential and then loosely by DFT, which in a few left the potential's cell as it was.", "The states at the Fermi level are averaged over about 0.1 eV.", "The formation energy is relative to fcc Ce and grey Sn.", "r²SCAN leaves the 4f electron of trivalent Ce at the Fermi level, which can make an insulator a metal. A partly filled 4f shell has several states in r²SCAN, and a calculation can end in one that is up to 0.1 eV per atom above the lowest. r²SCAN puts grey tin, the reference for Sn, about 0.1 eV per atom too far below white tin, the metal (against the real difference in Mehl et al., arXiv:2010.07168). So a metal's formation energy can be about 0.1 eV too high for each Sn atom, as our fit to measured intermetallics also finds, with a wide scatter. That changes its energy above the hull only where elemental Sn is a competing phase.", "r²SCAN can give a metal moments that are too large, or that the real one lacks, and can choose the wrong order.", "The moment on Ce is the spin alone, without the orbital moment, which opposes the spin and is usually larger."], "values": {"formation_energy_eV_per_atom": -0.521, "energy_above_hull_meV_per_atom": 0, "cohesive_energy_eV_per_atom": 4.32, "band_gap_eV": 0.0, "states_at_fermi_level_per_eV_per_atom": 1.44, "unenhanced_sommerfeld_coefficient_mJ_per_K2_per_mol_of_atoms": 3.39, "density_g_per_cm3": 7.73, "volume_Å3_per_atom": 28.94, "magnetic_order": "ferromagnetic", "kind_of_order_is_decided_in_this_method": true, "net_moment_μB_per_formula_unit": 5.0, "formation_energy_with_spin_orbit_eV_per_atom": -0.516, "band_gap_with_spin_orbit_eV": 0.0, "states_at_fermi_level_with_spin_orbit_per_eV_per_atom": 1.51, "dimensions_of_bonding": 3, "is_polar": false, "nearest_neighbours_Å": {"Ce–Ce": 3.45, "Ce–Sn": 3.45}, "neighbours": {"Ce": "8 Ce at 3.45 Å and 4 Sn at 3.45 Å [cuboctahedron]", "Sn": "12 Ce at 3.45 Å [cuboctahedron]"}, "lowest_mixture_of_other_formulas": [{"formula": "Ce5Sn3", "space_group": "I4/mcm", "share_of_atoms": 0.667, "formation_energy_eV_per_atom": -0.749, "structure_is_from": "the Materials Project"}, {"formula": "Ce", "share_of_atoms": 0.333}], "energy_above_that_mixture_meV_per_atom": -22}, "measured": ["Measured at an unlisted temperature: a = 4.927 Å (Journal of Thermal Analysis 34, 451, 1988; COD 1524382). The relaxed volume is 3.2% smaller.", "The measured Sommerfeld coefficient is 663 mJ/K² per mole of formula units, the magnetic part of C/T, at 0.4 K, from the heat capacity, on a polycrystal (Wang et al., arXiv:1003.3462, 2010).", "Measured: Sommerfeld coefficient 166 mJ/(K² mol of atoms) (the magnetic part of C/T, at 0.4 K, from the heat capacity, on a polycrystal).", "Measured: Sommerfeld coefficient 195 mJ/(K²·mol of atoms) (Cu3Au type).", "Measured: volume 29.90 Å³/atom (diffraction)."], "structure": {"cell": {"a": 4.874}, "sites": [["Ce", "3c", 0, 0.5, 0.5], ["Sn", "1a", 0, 0, 0]], "relaxed_in": "r²SCAN", "before_relaxation": {"source": "a measured one from the Crystallography Open Database", "space_group": "Pm-3m", "cell": {"a": 4.927}, "sites": [["Ce", "3c", 0, 0.5, 0.5], ["Sn", "1a", 0, 0, 0]]}}, "notes_on_the_results": {"notes": ["DFT reaches this structure both by itself and after a learned potential has taken the relaxation's first steps. No distortion of lower symmetry was looked for, except any that an order of spins or orbitals brings, so the crystal may be unstable against one.", "Learned potentials relaxed some other structures of this formula and put them higher, and DFT didn't calculate them. The nearest are in space groups I4/mmm and P4_2/n, and are estimated to lie about 65 and 100 meV per atom higher.", "The relaxed crystal is itself among the listed phases, one from the Materials Project, and the Materials Project or the COD lists a sample in its space group."]}, "run_times": {"relaxation_and_ground_state": ["r²SCAN single point, 10 runs: from 7 s (4 atoms, 500 k-points, light settings) to 2.5 min (8 atoms, 384 k-points, spin-polarised) on 4 vCPUs (AMD EPYC), summing to 8.1 min.", "r²SCAN single point (16 atoms, 108 k-points, spin-polarised, light settings): 36 s on 16 vCPUs (AMD EPYC).", "r²SCAN relaxation, 2 runs (4 atoms, spin-polarised): 16 s (128 k-points, 3 steps) and 39 s (500 k-points, 5 steps) on 4 vCPUs (AMD EPYC).", "r²SCAN relaxation, 2 runs (spin-polarised): 36 s (4 atoms, 2,048 k-points, 3 steps) and 1.9 min (8 atoms, 192 k-points, 4 steps) on 16 vCPUs (AMD EPYC).", "r²SCAN single point with band energies (4 atoms, 2,048 k-points, bands at 85 k-points, spin-polarised): 55 s on 4 vCPUs (AMD EPYC).", "r²SCAN single point with density of states (4 atoms, 1,372 k-points, spin-polarised): 59 s on 4 vCPUs (AMD EPYC).", "r²SCAN+SOC single point with density of states (4 atoms, 1,372 k-points): 2.4 min on 16 vCPUs (AMD EPYC).", "Together these used 2.2 vCPU-hours."]}}